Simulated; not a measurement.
{"formula": "Ba2PdPt4Ga3", "space_group": "P-4m2", "property": "plasma frequency and Fermi velocity", "method": {"name": "r²SCAN", "program": "The DFT code and BoltzTraP2 26.3.1", "known_error": "In our tests on 28 metals, its plasma frequencies missed the measured ones by 13% in the median and were mostly too high, most of all in the magnets Fe and FeSn, at 1.7 and 2.6 times the measured."}, "notes": ["BoltzTraP2 interpolated the bands from 654 irreducible k-points. The sums over the Fermi surface are at 300 K, without spin–orbit coupling. The plasma frequency is Drude's, unscreened. All electrons are taken to have one mean free path λ, which isn't calculated. Correlations that make electrons heavier are left out."], "values": {"plasma_frequency_eV": 3.97, "rms_fermi_velocity_1e5_m_per_s": 5.53, "resistivity_times_mean_free_path_1e-16_ohm_m2": 18.6, "lowest_plasma_frequency_eV": 2.07, "highest_plasma_frequency_eV": 4.63, "resistivity_times_mean_free_path_along_best_axis_1e-16_ohm_m2": 14.1, "resistivity_times_mean_free_path_along_worst_axis_1e-16_ohm_m2": 51.4}, "structure": {"cell": {"a": 4.442, "c": 10.582}, "sites": [["Ba", "2g", 0, 0.5, 0.2466], ["Pd", "1a", 0, 0, 0], ["Pt", "1c", 0.5, 0.5, 0.5], ["Pt", "1d", 0, 0, 0.5], ["Pt", "2g", 0, 0.5, 0.8557], ["Ga", "1b", 0.5, 0.5, 0], ["Ga", "2g", 0, 0.5, 0.6171]], "relaxed_in": "r²SCAN", "starting_structure": "a calculated one from the Alexandria database"}, "ground_state": {"method": "r²SCAN", "program": "dft", "energy_above_hull_meV_per_atom": 95, "magnetic_order": "none"}, "notes_on_the_results": {"notes": ["The plasma frequency is 4.63 eV in the ab plane and 2.07 along c, with a root mean square of 3.97. On their own k-mesh, these sums have 0.41 states per eV and atom at the Fermi level.", "The resistivity times λ is 14.1 × 10⁻¹⁶ Ω m² in the ab plane and 51.4 along c, with a harmonic mean of 18.6."]}, "run_times": {"this_property": ["r²SCAN single point with band energies (10 atoms, 256 k-points, bands at 50 k-points): 50 s on 4 vCPUs (Intel Xeon).", "r²SCAN single point with band energies, 6 runs (10 atoms, 256 k-points): from 26 s (bands at 105 k-points) to 89 s (bands at 320 k-points) on 16 vCPUs, summing to 5.8 min.", "BoltzTraP2, band interpolation and Boltzmann transport, 4 runs (10 atoms, 10 bands): from 5 s (50 irreducible k-points) to 8 s (654 irreducible k-points) on 4 vCPUs (Intel Xeon), summing to 23 s.", "Together these used 98 vCPU-minutes."]}}